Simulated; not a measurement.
{"subject": "a clean grain boundary", "material": "Ta (bcc)", "boundary": "Σ55 (756)[11-2] symmetric tilt boundary", "method": "Plane-wave PAW DFT in our DFT code, at 0 K, without vibrations or spin–orbit coupling. The cell is a periodic bicrystal of 84 atoms, with two equivalent boundaries about 13 Å apart. r²SCAN relaxed its atoms (to 0.01 eV/Å, from a shaken start in place of the program's test for saddles) and its third vector, with the other two held at r²SCAN's bulk lattice. The boundary's energy is the bicrystal's excess over the perfect crystal, on the same k-points in the plane. The work of separation is the energy to part one boundary into two faces in the same repeat, so it has no plastic work and no larger reconstruction. The faces are as the cut leaves them, and may keep part of the boundary. r²SCAN relaxed the faces on a coarser mesh, and their energy is on the bicrystal's. The values in PBEsol and RPBE are single points on r²SCAN's structures, scaled evenly to each method's own bulk volume. The bicrystal's mesh has 54 k-points, a Gaussian smearing of 0.15 eV is extrapolated to none, and the smooth cutoff's middle is 450 eV in r²SCAN, 450 eV in PBEsol and 450 eV in RPBE. The search for lower electronic states was on for these energies.", "search": "Potentials only proposed the structures. 3,656 trials, many with annealing, varied the grains' slide and the boundary's number of atoms, in repeats of up to 2 coincidence cells. Most ran on the learned potential NEP89, and the learned potential PET-MAD ranked the best. The first two searches, which were independent, ended on the same energy. r²SCAN relaxed 5 candidates, and this is the lowest that ended soundly, or the simplest within 0.003 J/m² plus 0.7% of it. The cut is the weakest that the potential found among 72 flat and wavy ones, with the two weakest compared in r²SCAN.", "lab_check": "This sort missed its lab check, of clean boundaries in metals. The median of three of our higher-energy boundaries stood for a polycrystal. The energies were measured hot, and ours are at 0 K. Works of separation are unchecked.", "our_tests": "These are of samples from all our crystals. Of 62 boundaries searched again, about three times as long and from other seeds, 4 fell by 3 to 5% in energy and no other by over 1%. In 30, grains 1.7 times as thick changed the energy by 1.3% on average (at most 6.5%), and the excess volume by 0.03 Å (10% of its mean). Relaxing 13 again, with no symmetry and the program's own tolerances and test for saddles, left 12 within 0.5%, while one grain of the other transformed. On six, VASP's r²SCAN was within 3% of our DFT code's in the work of separation, and in the energy within 4%, or 0.003 J/m² for a twin of 0.02.", "geometry": {"relation": "The upper grain is the lower one turned by 180° about the boundary's normal.", "disorientation_deg": 57.6, "lower_grain's_directions": {"x": "[11-2]", "y": "[-8 10 1]"}, "r²SCAN_lattice_constants_A": [3.305, 3.305, 3.305], "in_series": ["symmetric tilt about [11-2], at 164.5° (the tilt angle, which is 0° on (1-10))"]}, "boundary_energy_J_m2": {"r²SCAN": 1.468, "PBEsol": 1.492, "RPBE": 1.36}, "work_of_separation_J_m2": {"r²SCAN": 4.4, "PBEsol": 4.48, "RPBE": 3.75}, "agreement": "The methods agree on the sign of the boundary's energy, and span 9% of r²SCAN's value. The methods agree on the sign of the work of separation, and span 17% of r²SCAN's value.", "r²SCAN_plain_faces": {"about": "r²SCAN relaxed the perfect crystal's slab, 14 Å thick or more and in its smallest repeat, at the flat cut on this plane that the potential found weakest. Where the grains' planes differ, it's the mean of their two slabs. The work to those faces is the work of that cleaving less the boundary's energy.", "work_of_cleaving_the_perfect_crystal_J_m2": 5.89, "work_of_separation_to_those_faces_J_m2": 4.42}, "r²SCAN_form": {"about": "A bond joins atoms within 3.99 Å. An atom is disturbed if its nearest shells, of twelve or more atoms, lie, as a root mean square, over a tenth of the shortest bond from their places in either grain. A hole's radius is the distance from its middle to the nearest nucleus. Counts are for one boundary.", "excess_volume_A3_per_A2": 0.12, "repeat_in_coincidence_cells": 1, "repeat's_area_A2": 57.3, "the_boundary's_plane_is": "no mirror or glide plane", "disturbed_atoms_per_nm2": 27.9, "net_bonds_missing_per_nm2": 5.2, "bonds_cut_in_separation_per_nm2": 57.6, "shortest_distances_A": {"bicrystal": {"Ta–Ta": 2.52}, "bulk": {"Ta–Ta": 2.86}}, "roomiest_hole's_radius_A": {"bicrystal": 2.24, "bulk": 1.85}}, "r²SCAN_sites": {"about": "The 12 most disturbed of the boundary's unlike sites, and then the bulk's.", "columns": ["element", "height_over_the_boundary_A", "in_each_repeat", "bonds", "shortest_bond_A", "mean_bond_A", "voronoi_volume_A3", "bader_charge_e"], "rows": [["Ta", -0.74, 1, 11, 2.52, 2.87, 16.7, -0.33], ["Ta", -0.78, 1, 12, 2.63, 2.95, 17.5, -0.2], ["Ta", 0.62, 1, 13, 2.76, 3.02, 18.6, 0.09], ["Ta", -0.82, 1, 16, 2.77, 3.22, 19.8, 0.13], ["Ta", 0.44, 1, 13, 2.58, 3.01, 17.2, -0.14], ["Ta", 1.75, 1, 13, 2.52, 3.01, 16.9, -0.24], ["Ta", 0.77, 1, 15, 2.84, 3.21, 20.4, 0.1], ["Ta", -0.8, 1, 14, 2.79, 3.09, 18.7, 0.04], ["Ta", 0.66, 1, 15, 2.83, 3.16, 19.8, 0.23], ["Ta", -1.37, 1, 14, 2.76, 3.15, 19.5, -0.01], ["Ta", -2.12, 1, 13, 2.58, 3.0, 17.3, -0.17], ["Ta", 1.84, 1, 13, 2.63, 3.04, 17.9, -0.15], ["Ta", "bulk", null, 14, 2.86, 3.05, 18.0, 0.0]]}, "r²SCAN_other_forms": [{"repeat_in_coincidence_cells": 1, "boundary_energy_J_m2": 1.472, "excess_volume_A3_per_A2": 0.12}, {"repeat_in_coincidence_cells": 2, "boundary_energy_J_m2": 1.49, "excess_volume_A3_per_A2": 0.12}], "r²SCAN_structure": {"about": "The relaxed bicrystal, in Cartesian Å. One boundary lies at z = 13.36, and the other at about 0.", "cell": [[8.095, 0.0, 0.0], [-1.349, 7.075, 0.0], [0.0, 0.0, 26.719]], "atoms": ["Ta 7.49 2.77 0.44", "Ta 3.49 0.32 0.62", "Ta 6.05 5.19 0.66", "Ta 2.22 2.89 0.77", "Ta 6.27 0.58 1.75", "Ta 0.77 5.26 1.84", "Ta 4.84 2.94 2.07", "Ta 0.89 0.68 2.30", "Ta 3.53 5.35 2.60", "Ta -0.50 3.09 3.10", "Ta 3.53 0.75 3.34", "Ta 6.20 5.52 3.62", "Ta 2.22 3.22 3.89", "Ta 6.24 0.89 4.39", "Ta 0.83 5.64 4.58", "Ta 4.85 3.35 4.90", "Ta 0.86 1.02 5.20", "Ta 3.53 5.75 5.53", "Ta -0.52 3.47 5.86", "Ta 3.52 1.15 6.15", "Ta 6.20 5.90 6.50", "Ta 2.20 3.58 6.79", "Ta 6.22 1.27 7.15", "Ta 0.83 6.03 7.35", "Ta 4.84 3.71 7.76", "Ta 0.84 1.38 8.05", "Ta 3.54 6.14 8.40", "Ta -0.53 3.83 8.61", "Ta 3.52 1.55 8.99", "Ta 6.19 6.27 9.39", "Ta 2.21 3.93 9.67", "Ta 6.19 1.64 9.92", "Ta 0.86 6.41 10.06", "Ta 4.84 4.07 10.73", "Ta 0.83 1.74 10.96", "Ta -0.50 4.19 11.24", "Ta 3.48 6.53 11.24", "Ta 3.49 1.95 11.99", "Ta 6.03 6.55 12.54", "Ta 2.07 4.28 12.55", "Ta 6.19 1.97 12.58", "Ta 0.72 6.74 12.62", "Ta -0.75 4.30 13.80", "Ta 3.26 6.75 13.98", "Ta 0.69 1.88 14.02", "Ta 4.53 4.19 14.13", "Ta 0.48 6.50 15.11", "Ta 5.98 1.81 15.20", "Ta 1.91 4.13 15.43", "Ta 5.85 6.39 15.66", "Ta 3.21 1.72 15.96", "Ta 7.24 3.98 16.46", "Ta 3.22 6.33 16.70", "Ta 0.55 1.55 16.98", "Ta 4.52 3.85 17.25", "Ta 0.50 6.19 17.75", "Ta 5.91 1.43 17.94", "Ta 1.90 3.73 18.26", "Ta 5.89 6.05 18.56", "Ta 3.21 1.33 18.89", "Ta 7.27 3.61 19.22", "Ta 3.23 5.93 19.51", "Ta 0.55 1.17 19.86", "Ta 4.55 3.50 20.15", "Ta 0.52 5.81 20.51", "Ta 5.92 1.05 20.71", "Ta 1.90 3.37 21.12", "Ta 5.91 5.70 21.41", "Ta 3.20 0.93 21.76", "Ta 7.27 3.25 21.97", "Ta 3.23 5.52 22.35", "Ta 0.56 0.80 22.75", "Ta 4.53 3.15 23.03", "Ta 0.55 5.43 23.28", "Ta 5.89 0.67 23.42", "Ta 1.91 3.00 24.09", "Ta 5.92 5.34 24.32", "Ta 7.24 2.89 24.60", "Ta 3.27 0.55 24.60", "Ta 3.25 5.13 25.35", "Ta 0.72 0.53 25.90", "Ta 4.68 2.80 25.91", "Ta 0.56 5.10 25.94", "Ta 6.02 0.34 25.97"]}, "run_times": ["search for the boundary's low forms, on the learned potential NEP89 (in LAMMPS) and the learned potential PET-MAD, 2 runs: 805 to 812 s each on 16 vCPUs (AMD EPYC).", "r²SCAN relaxation of the bulk, in our DFT code (1 atoms): 16 s on 16 vCPUs (AMD EPYC).", "r²SCAN relaxation of one form of the boundary, with single points of it and of the perfect crystal, in our DFT code, 3 runs (82 to 84 atoms): 799 to 1,680 s each on 16 vCPUs (Intel Xeon).", "r²SCAN relaxation of one form of the boundary, with single points of it and of the perfect crystal, in our DFT code (160 atoms): 757 s on 32 vCPUs (Intel Xeon).", "r²SCAN relaxation of one form of the boundary, with single points of it and of the perfect crystal, in our DFT code (164 atoms): 57 s on one H100.", "r²SCAN single points of the bicrystal and the perfect crystal, in our DFT code, 3 runs (84 to 160 atoms): 83 to 117 s each on one H100.", "search for the weakest cut, on the learned potential PET-MAD (84 atoms): 63 s on 16 vCPUs (AMD EPYC).", "r²SCAN relaxation and single point of the cleaved cell, in our DFT code, 3 runs (45 to 84 atoms): 89 to 151 s each on one H100.", "PBEsol relaxation of the bulk, in our DFT code (1 atoms): 15 s on 16 vCPUs (AMD EPYC).", "PBEsol single points of the bicrystal and the perfect crystal, in our DFT code (84 atoms): 55 s on one H100.", "PBEsol single point of the cleaved cell, in our DFT code (84 atoms): 31 s on one H100.", "RPBE relaxation of the bulk, in our DFT code (1 atoms): 19 s on 16 vCPUs (AMD EPYC).", "RPBE single points of the bicrystal and the perfect crystal, in our DFT code (84 atoms): 53 s on one H100.", "RPBE single point of the cleaved cell, in our DFT code (84 atoms): 33 s on one H100.", "search for the perfect crystal's weakest flat cut, on the learned potential PET-MAD (45 atoms): 23 s on 8 vCPUs (Intel Xeon)."]}